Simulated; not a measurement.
{"formula": "MgTiNi2Sb2", "space_group": "I-42d", "property": "effective masses", "method": {"name": "r²SCAN without spin–orbit coupling or phonons, as the bare bands' conductivity masses, averaged over each edge's carriers at 300 K", "program": "The DFT code and BoltzTraP2 26.3.1", "known_error": "We have no test on the edges of a gap that may lie between d levels, whose masses depend strongly on the functional."}, "notes": ["A carrier's mass is the harmonic mean over directions.", "The distance to the next band is the least at one k-point, among the states within 0.1 eV of the edge."], "caution": "The crystal's structure or ground state is in some doubt; see the notes after the results.", "values": {"electron_mass_mₑ": 1.1, "electron_masses_by_direction_mₑ": {"in the ab plane": 0.75, "along c": 8.3}, "electron_density_of_states_mass_mₑ": 2.2, "effective_density_of_conduction_states_at_300_K_per_cm3": 8.2e+19, "conduction_bottom_at": "Γ", "distance_to_the_next_conduction_band_eV": 0.0, "hole_mass_mₑ": 0.85, "hole_masses_by_direction_mₑ": {"in the ab plane": 0.85, "along c": 0.84}, "hole_density_of_states_mass_mₑ": 0.88, "effective_density_of_valence_states_at_300_K_per_cm3": 2.1e+19, "valence_top_at": "Γ", "distance_to_the_next_valence_band_eV": 0.05}, "structure": {"cell": {"a": 5.952, "c": 11.931}, "sites": [["Mg", "4a", 0, 0, 0], ["Ti", "4b", 0, 0, 0.5], ["Ni", "8d", 0.2689, 0.25, 0.125], ["Sb", "8c", 0, 0, 0.2468]], "relaxed_in": "r²SCAN", "starting_structure": "a calculated one from the Open Quantum Materials Database"}, "ground_state": {"method": "r²SCAN", "program": "dft", "energy_above_hull_meV_per_atom": 0, "magnetic_order": "none"}, "notes_on_the_results": {"notes": ["The remaining notes are on the crystal's structure and ground state.", "Without spin–orbit coupling, a narrow gap in r²SCAN of a compound of Sb, Te, Hg or Tl can be too wide as well as too narrow."]}, "run_times": {"this_property": ["r²SCAN single point with band energies, 2 runs (12 atoms, 147 k-points): 17 s (bands at 1 k-point) and 27 s (bands at 30 k-points) on 4 vCPUs (AMD EPYC).", "r²SCAN single point with band energies, 5 runs (12 atoms, 147 k-points): from 17 s (bands at 119 k-points) to 39 s (bands at 320 k-points) on 16 vCPUs (AMD EPYC), summing to 2.3 min.", "BoltzTraP2, band interpolation and Boltzmann transport (12 atoms, 7 bands, 525 irreducible k-points): 15 s on 4 vCPUs (AMD EPYC).", "Together these used 40 vCPU-minutes."]}}